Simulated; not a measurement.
{"formula": "K3NpO4(OH)2·2H2O", "space_group": "P2_1/c", "property": "magnetic ground state among collinear orders", "method": {"name": "r²SCAN", "program": "dft", "known_error": "On compounds of Ce, Yb and the actinides in our tests, it told rightly whether a magnet has a net moment or is an antiferromagnet in 29 of 41, and gave moments to 30 of 43 that have no magnetic order."}, "notes": ["The values leave out spin–orbit coupling.", "Where empty 5f levels set the gap, that in r²SCAN can be far narrower than a hybrid functional's, and we haven't tested it against measurement.", "With spin–orbit coupling a gap in r²SCAN is usually too narrow, so it needn't be nearer the real one than the gap without."], "structure": {"cell": {"a": 7.8, "b": 8.35, "c": 7.712, "beta": 119.4}, "sites": [["K", "2a", 0, 0, 0], ["K", "4e", 0.4133, 0.1943, 0.4595], ["Np", "2c", 0, 0, 0.5], ["O", "4e", 0.1347, 0.1954, 0.5793], ["O", "4e", 0.1714, 0.5657, 0.903], ["O", "4e", 0.224, 0.6048, 0.3206], ["O", "4e", 0.4467, 0.5025, 0.6879], ["H", "4e", 0.1916, 0.7155, 0.3328], ["H", "4e", 0.3634, 0.5406, 0.5479], ["H", "4e", 0.4306, 0.5378, 0.3032]], "relaxed_in": "r²SCAN", "starting_structure": "a calculated one from the Materials Project"}, "values": {"magnetic_order": "none", "kind_of_order_is_decided_in_this_method": true, "net_moment_μB_per_formula_unit": 0.0}, "ground_state": {"method": "r²SCAN", "program": "dft", "energy_above_hull_meV_per_atom": 0}, "notes_on_the_results": {"notes": ["No moments survive from a start with parallel spins."]}}